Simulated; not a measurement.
{"formula": "Sc5Mg2NiPd2", "space_group": "P4/mbm", "property": "plasma frequency and Fermi velocity", "method": {"name": "r²SCAN", "program": "The DFT code and BoltzTraP2 26.3.1", "known_error": "In our tests on 28 metals, its plasma frequencies missed the measured ones by 13% in the median and were mostly too high, most of all in the magnets Fe and FeSn, at 1.7 and 2.6 times the measured."}, "notes": ["BoltzTraP2 interpolated the bands from 931 irreducible k-points. The sums over the Fermi surface are at 300 K, without spin–orbit coupling. The plasma frequency is Drude's, unscreened. All electrons are taken to have one mean free path λ, which isn't calculated. Correlations that make electrons heavier are left out."], "values": {"plasma_frequency_eV": 2.65, "rms_fermi_velocity_1e5_m_per_s": 2.66, "resistivity_times_mean_free_path_1e-16_ohm_m2": 20.7, "lowest_plasma_frequency_eV": 2.37, "highest_plasma_frequency_eV": 3.12, "resistivity_times_mean_free_path_along_best_axis_1e-16_ohm_m2": 17.6, "resistivity_times_mean_free_path_along_worst_axis_1e-16_ohm_m2": 22.7}, "structure": {"cell": {"a": 11.14, "c": 3.282}, "sites": [["Sc", "2c", 0, 0.5, 0.5], ["Sc", "8j", 0.0606, 0.188, 0.5], ["Mg", "4g", 0.1773, 0.6773, 0], ["Ni", "2a", 0, 0, 0], ["Pd", "4g", 0.3657, 0.8657, 0]], "relaxed_in": "r²SCAN", "starting_structure": "a calculated one from the Alexandria database"}, "ground_state": {"method": "r²SCAN", "program": "dft", "energy_above_hull_meV_per_atom": 37, "magnetic_order": "none"}, "notes_on_the_results": {"notes": ["The plasma frequency is 2.37 eV in the ab plane and 3.12 along c, with a root mean square of 2.65. On their own k-mesh, these sums have 0.77 states per eV and atom at the Fermi level.", "The resistivity times λ is 22.7 × 10⁻¹⁶ Ω m² in the ab plane and 17.6 along c, with a harmonic mean of 20.7."]}, "run_times": {"this_property": ["r²SCAN single point with band energies, 10 runs (20 atoms, 108 k-points): from 8 s (bands at 33 k-points) to 2.1 min (bands at 320 k-points) on 16 vCPUs, summing to 10 min.", "BoltzTraP2, band interpolation and Boltzmann transport, 5 runs (20 atoms, 15 bands): from 3 s (33 irreducible k-points) to 9 s (931 irreducible k-points) on 4 vCPUs (Intel Xeon), summing to 24 s.", "Together these used 2.7 vCPU-hours."]}}